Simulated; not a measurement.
{"formula": "Pt2InSi2", "space_group": "C2/m", "property": "optical response and colour of a metal", "method": {"name": "r²SCAN", "program": "dft", "known_error": "In our tests on 21 metals, its reflectance near 633 nm missed the measured one by 4 percentage points in the median, but by 19 to 28 in copper, TiN and AuAl₂, and in an earlier test by 38 in VN."}, "notes": ["The spectrum is that of independent particles, without local fields or spin–orbit coupling. The free electrons' damping isn't calculated, but taken as 0.1 eV. The transitions between bands are smeared by 0.1 eV, and their lifetimes, which would smooth peaks and dips, are left out.", "A reflectance is a flat surface's at normal incidence, and the colour is that of its mirror reflection in daylight. They and ε are means over polarisations. The film is free-standing and has that mean ε, and the sunlight is AM1.5G. The sphere is far smaller than the wavelength, and a value for a range is a mean over photon energy.", "The lowest plasmon is taken as the first energy at which ε₁ rises through zero with an ε₂ under 2, or under 5 if that zero is sharp. The strongest peak of energy loss can lie far higher. Over 8 eV ε₁ often grazes zero, so the plasmon can be many eV wide, and another zero could have counted. Its energy hasn't been tested against measurement."], "structure": {"cell": {"a": 5.637, "b": 6.845, "c": 4.819, "beta": 112.81}, "sites": [["Pt", "4g", 0, 0.2082, 0], ["In", "2c", 0, 0, 0.5], ["Si", "4i", 0.3994, 0, 0.2274]], "relaxed_in": "r²SCAN", "starting_structure": "a calculated one from the Alexandria database"}, "values": {"unscreened_plasma_energy_of_free_electrons_eV": 4.92, "least_unscreened_plasma_energy_over_polarisations_eV": 4.5, "polarisation_of_plasmon_and_onset": "in the direction in which the crystal conducts best", "lowest_plasmon_eV": 17.94, "interband_onset_eV": null, "reflectance_percent": {"450 nm": 49, "550 nm": 52, "633 nm": 48, "650 nm": 48}, "permittivity_at_633_nm": {"ε1": 10, "ε2": 19}, "interband_ε2": {"0.5 eV": 17, "0.75 eV": 24, "1 eV": 18, "1.25 eV": 16, "1.5 eV": 15, "2 eV": 19, "3 eV": 16, "5 eV": 9.4}, "colour_CIELAB": {"L*": 77, "a*": -3, "b*": 1, "C*": 3}, "sunlight_absorbed_by_an_opaque_piece_percent": 47, "daylight_through_a_10_nm_film_percent": 20, "width_of_hyperbolic_range_eV": 0.0, "absorption_of_a_small_sphere_in_water_um2_per_um3": {"400 to 700 nm": 12, "700 to 1350 nm": 6.5}, "mean_interband_ε2_from_800_to_2500_nm": 18}, "ground_state": {"method": "r²SCAN", "program": "dft", "energy_above_hull_meV_per_atom": 73, "magnetic_order": "none"}, "notes_on_the_results": {"notes": ["The free electrons' plasma energy is 4.92 eV (5.4 along b, 4.8 at 25° from c and 4.5 at 48° from a). The plasmon is given for light polarised in the direction in which the crystal conducts best. That polarisation's ε₁ first rises through zero at 1.41 eV, but with an ε₂ of 9.9 that is too damped to count as a plasmon. The lowest zero that is sharp, or has little loss, is the plasmon at 17.94 eV.", "Up to 8 eV, the mean ε₂ of the transitions between bands has local peaks of 24 at 0.7 eV and 23 at 2.2 eV. For light polarised in the direction in which the crystal conducts best, the ε₂ of the transitions between bands is already over 1 at 0.3 eV, the lowest energy that is looked at, so no onset is given. A clear window, in which it stays under 1 just above the plasmon, is looked for only where the plasmon lies under 5 eV.", "At 633 nm, depending on the polarisation, the reflectance runs from 43 to 52%, a contrast of 9 points.", "Between 0.5 and 5 eV, a small sphere of it in water absorbs with its most prominent peak at 1.39 eV, where its cross-section for each volume is 8.1 μm² per μm³ and ε is −0.86 + 10i for the polarisation that absorbs most. By 5 eV that cross-section has risen further, to 54. The sphere's plasmon needs ε₁ near −3.5 and a small ε₂.", "From 2.53 eV to 3.95 eV, ε₁ is negative for one polarisation and positive for another, and that is the widest of several such stretches. But to count as hyperbolic it has to be larger in size than ε₂ in both, and no such range is 0.05 eV wide. Within that stretch it comes nearest at 2.96 eV, where ε is −2.8 + 16i at 42° from a and 8.1 + 16i along b."]}, "run_times": {"this_property": ["r²SCAN single point with independent-particle optics (5 atoms, 768 k-points, 66 bands, k·p interpolation between the k-points): 73 s on 4 vCPUs (AMD EPYC)."]}}